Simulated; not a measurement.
{"formula": "B2H6", "space_group": "P2_1/c", "property": "effective masses", "method": {"name": "r²SCAN+rVV10 without spin–orbit coupling or phonons, as the bare bands' conductivity masses, averaged over each edge's carriers at 300 K", "program": "The DFT code and BoltzTraP2 26.3.1"}, "notes": ["A carrier's mass is the harmonic mean over directions.", "The distance to the next band is the least at one k-point, among the states within 0.1 eV of the edge.", "Coordinates of k are in the reciprocal axes of the conventional cell.", "The remaining notes are on the crystal's structure and ground state.", "In a crystal of molecules, the gap in r²SCAN+rVV10 was typically 35 to 45% narrower than by G₀W₀ in our tests."], "caution": "Some of these results are doubtful; see the notes after them.", "structure": {"cell": {"a": 4.222, "b": 6.114, "c": 6.011, "beta": 115.87}, "sites": [["B", "4e", 0.1469, 0.0437, 0.1471], ["H", "4e", 0.0992, 0.5077, 0.821], ["H", "4e", 0.143, 0.6322, 0.5202], ["H", "4e", 0.3907, 0.1544, 0.1693]], "relaxed_in": "r²SCAN+rVV10", "starting_structure": "a measured one from the Crystallography Open Database"}, "values": {"electron_mass_mₑ": 2.0, "electron_masses_by_direction_mₑ": {"along b": 1.6, "at 12° from the normal to the bc plane": 2.2, "at 12° from c": 2.8}, "electron_density_of_states_mass_mₑ": 3.1, "effective_density_of_conduction_states_at_300_K_per_cm3": 1.4e+20, "conduction_bottom_at": "near k = (0.26, 0, −0.11)", "distance_to_the_next_conduction_band_eV": 0.14, "hole_mass_mₑ": 4.6, "hole_masses_by_direction_mₑ": {"at 17° from [10−1]": 3.3, "at 5° from [101]": 5.6, "along b": 5.7}, "hole_density_of_states_mass_mₑ": 7.5, "effective_density_of_valence_states_at_300_K_per_cm3": 5.1e+20, "valence_top_at": "near k = (0.09, 0.03, −0.29)", "distance_to_the_next_valence_band_eV": 0.0}, "ground_state": {"method": "r²SCAN+rVV10", "program": "dft", "energy_above_hull_meV_per_atom": 14, "magnetic_order": "none"}, "notes_on_the_results": {"notes": ["The remaining notes are on the crystal's structure and ground state.", "Its volume ends 12% smaller than in the measured structure from which it began. The calculation leaves out thermal and zero-point expansion."], "on_the_method": {"known_error": "We have no test on crystals of molecules or on bands as narrow as its holes', whose masses depend strongly on the functional, and whose real carriers often hop as small polarons."}}, "run_times": {"this_property": ["r²SCAN+rVV10 single point with band energies, 5 runs (16 atoms, 72 k-points): from 4 s to 6 s (both of those: bands at 320 k-points) on 16 vCPUs (AMD EPYC), summing to 27 s.", "r²SCAN+rVV10 single point with band energies (16 atoms, 72 k-points, bands at 2 k-points): 6 s on 4 vCPUs (AMD EPYC).", "BoltzTraP2, band interpolation and Boltzmann transport (16 atoms, 4 bands, 617 irreducible k-points): 15 s on 4 vCPUs (AMD EPYC).", "Together these used 8.6 vCPU-minutes."]}}